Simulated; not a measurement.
{"formula": "Ba2Ru4Ge3As", "space_group": "Amm2", "property": "relaxed structure and formation energy", "method": {"name": "r²SCAN", "program": "dft", "known_error": "On alloys and other crystals with few anions or none in our tests, it missed measured formation enthalpies by 0.05 eV per atom and volumes by 1.5% on average. Its competing phases and elements may have used any of our builds. Put on one zero, their energies agreed within 0.13 meV per atom in nine of ten, but about one magnetic run in fifty ended in another state."}, "notes": ["A learned potential took the relaxation's first steps, and DFT finished it. No distortion of lower symmetry was looked for, except any that an order of spins or orbitals brings, so the crystal may be unstable against one.", "The hull is built from a list of measured and predicted phases of these elements, in the same method. Most of those were relaxed by a learned potential and then loosely by DFT, which in a few left the potential's cell as it was.", "In our tests the cohesive energies of 22 transition metals missed by 0.4 eV per atom on average, and a compound carries its elements' errors in proportion.", "The states at the Fermi level are averaged over about 0.1 eV.", "A label such as Ba1 counts that element's sites, in the structure's order.", "Our list of phases has no other structure of this formula, so none was compared."], "values": {"formation_energy_eV_per_atom": -0.587, "energy_above_hull_meV_per_atom": 19, "cohesive_energy_eV_per_atom": 4.96, "band_gap_eV": 0.0, "states_at_fermi_level_per_eV_per_atom": 0.52, "unenhanced_sommerfeld_coefficient_mJ_per_K2_per_mol_of_atoms": 1.23, "density_g_per_cm3": 7.61, "volume_Å3_per_atom": 21.19, "magnetic_order": "none", "dimensions_of_bonding": 3, "is_polar": true, "nearest_neighbours_Å": {"Ru–As": 2.41, "Ru–Ge": 2.41, "Ba–Ge": 3.49}, "neighbours": {"Ba1 and Ba2": "6 Ge at 3.49 to 3.57 Å, 2 As at 3.49 to 3.50 Å and 8 Ru at 3.55 to 3.58 Å [more Ge from 3.82 Å]", "Ru": "1 As at 2.41 Å, 3 Ge (1 at 2.41, 1 at 2.43 and 1 at 2.44 Å), 4 Ru at 3.00 to 3.13 Å and 4 Ba (2 at 3.55, 1 at 3.57 and 1 at 3.58 Å)", "Ge1 and Ge2": "4 Ru at 2.43 to 2.44 Å, 1 Ge at 3.46 Å and 4 Ba at 3.49 to 3.55 Å [1 more Ba at 3.87 to 3.98 Å]", "Ge3": "4 Ru at 2.41 Å and 4 Ba (2 at 3.55 and 2 at 3.57 Å) [1 more Ba at 3.82 Å]", "As": "4 Ru at 2.41 Å and 4 Ba (2 at 3.49 and 2 at 3.50 Å)"}, "lowest_mixture_of_other_formulas": [{"formula": "BaRu2Ge2", "space_group": "Fddd", "share_of_atoms": 0.75, "formation_energy_eV_per_atom": -0.538, "structure_is_from": "the Materials Project"}, {"formula": "BaRu2As2", "space_group": "I4/mmm", "share_of_atoms": 0.25, "formation_energy_eV_per_atom": -0.813, "structure_is_from": "the Materials Project"}], "energy_above_that_mixture_meV_per_atom": 19}, "structure": {"cell": {"a": 6.119, "b": 6.128, "c": 11.303}, "sites": [["Ba", "2a", 0, 0, 0], ["Ba", "2b", 0.5, 0, 0.5028], ["Ru", "8f", 0.251, 0.2448, 0.2499], ["Ge", "2a", 0, 0, 0.3517], ["Ge", "2a", 0, 0, 0.6578], ["Ge", "2b", 0.5, 0, 0.8408], ["As", "2b", 0.5, 0, 0.1512]], "relaxed_in": "r²SCAN", "before_relaxation": {"source": "a calculated one, made by putting other elements into a structure from the Materials Project or the Crystallography Open Database and relaxing it with the learned potential PET-OMat", "space_group": "Amm2", "cell": {"a": 6.181, "b": 6.199, "c": 11.429}, "sites": [["Ba", "2a", 0, 0, 0], ["Ba", "2b", 0.5, 0, 0.5004], ["Ru", "8f", 0.2508, 0.2468, 0.2494], ["Ge", "2a", 0, 0, 0.3476], ["Ge", "2a", 0, 0, 0.656], ["Ge", "2b", 0.5, 0, 0.8405], ["As", "2b", 0.5, 0, 0.1526]]}}, "notes_on_the_results": {"notes": ["The formation energy is relative to bcc Ba, hcp Ru, diamond Ge and black As (not its usual form).", "No lower state came from starting with parallel or opposed spins."]}, "run_times": {"relaxation_and_ground_state": ["The learned potential PET-MAD, first guess at the structure, which DFT may not use (10 atoms): 10 s on 4 vCPUs (AMD EPYC).", "r²SCAN single point, 6 runs (10 atoms): from 12 s (144 k-points, light settings) to 35 s (144 k-points, spin-polarised, light settings) on 4 vCPUs (AMD EPYC), summing to 2.5 min.", "r²SCAN single point, 5 runs (spin-polarised, light settings): from 10 s (10 atoms, 144 k-points) to 24 s (20 atoms, 72 k-points) on 16 vCPUs (AMD EPYC), summing to 79 s.", "r²SCAN relaxation (10 atoms, 200 k-points, 6 steps): 15 s on 16 vCPUs (AMD EPYC).", "r²SCAN single point with band energies (10 atoms, 200 k-points, bands at 186 k-points): 22 s on 16 vCPUs (AMD EPYC).", "Together these used 42 vCPU-minutes."]}}